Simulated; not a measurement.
{"series": "The intrinsic stacking fault on (1 1 1) in fcc Au, by normal strain", "what_changes": "the normal strain", "about": "These values are gathered from the members' own records, and the series may have further members that aren't given here. A pair of members is compared in the methods that have both. The methods disagree on it if two put it in opposite orders, each by more than any stated margin, and it's otherwise too close to tell if one is within that margin. Signs are counted likewise. A percentage is null where the mean size is within the margin. Agreement between methods doesn't show that they're right.", "quantities": [{"quantity": "the fault's energy, in mJ/m²", "methods_and_checks": [{"for": ["−3% of normal strain", "+3% of normal strain"], "about": "r²SCAN relaxed a member in the DFT code, with plane waves and PAW, and any other functional is a single point on that structure, scaled to its own volume but for HSE06 and TASK. The strain lies along the normal, with the plane's lattice held. Every functional's energy is at r²SCAN's constant normal stress, and counts the work done against that, which is most of the strain's effect, so their agreement on it says little. Against measured intrinsic faults in eight fcc metals, three of them from compilations, the median error was 7% (11 mJ/m²) in r²SCAN, 9% in PBEsol and 21% in RPBE. Other stackings weren't checked, nor any hcp metal but Co. The effect of strain or of carriers hasn't been checked against measurements."}, {"for": ["none"], "about": "r²SCAN relaxed a member in the DFT code, with plane waves and PAW, and any other functional is a single point on that structure, scaled to its own volume but for HSE06 and TASK. Against measured intrinsic faults in eight fcc metals, three of them from compilations, the median error was 7% (11 mJ/m²) in r²SCAN, 9% in PBEsol and 21% in RPBE. Other stackings weren't checked, nor any hcp metal but Co."}], "members": [{"member": "−3% of normal strain", "r2SCAN": 61.3, "PBEsol": 59.2, "RPBE": 56.3, "LDA": 59.3}, {"member": "none", "r2SCAN": 30.8, "PBEsol": 32.4, "RPBE": 25.1, "LDA": 33.2}, {"member": "+3% of normal strain", "r2SCAN": 13.4, "PBEsol": 15.9, "RPBE": 7.8, "LDA": 16.5}], "agreement": {"margin": 2.0, "all methods": {"on_each_member's_sign": {"agree": 3, "disagree": 0}, "on_each_pair's_order": {"agree": 3, "disagree": 0}}, "PBEsol against r2SCAN": {"on_each_member's_sign": {"agree": 3, "disagree": 0}, "on_each_pair's_order": {"agree": 3, "disagree": 0}, "mean_difference": 0.667, "mean_absolute_difference_as_percent_of_the_mean_size": 5.9, "mean_absolute_difference_in_changes_between_members_as_percent_of_their_mean_size": 9.6}, "RPBE against r2SCAN": {"on_each_member's_sign": {"agree": 3, "disagree": 0}, "on_each_pair's_order": {"agree": 3, "disagree": 0}, "mean_difference": -5.43, "mean_absolute_difference_as_percent_of_the_mean_size": 15.5, "mean_absolute_difference_in_changes_between_members_as_percent_of_their_mean_size": 1.5}, "LDA against r2SCAN": {"on_each_member's_sign": {"agree": 3, "disagree": 0}, "on_each_pair's_order": {"agree": 3, "disagree": 0}, "mean_difference": 1.17, "mean_absolute_difference_as_percent_of_the_mean_size": 7.1, "mean_absolute_difference_in_changes_between_members_as_percent_of_their_mean_size": 10.6}}}]}